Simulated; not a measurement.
{"formula": "KTl3U2S6", "space_group": "C2/m", "property": "band gap", "method": {"name": "HSE06, without phonons or spin–orbit coupling", "program": "dft", "known_error": "We have no test on such magnets, and in our tests on four magnetic dioxides of actinides HSE06 missed the measured gap by 0.3 eV on average."}, "notes": ["Whether the gap is direct is judged in the zone of the magnetic cell, which is twice as large as the crystal's primitive cell and folds its bands.", "Spin–orbit coupling, which is left out, may narrow this gap.", "In our tests on 202 insulators with thallium, it took 0.15 eV off the gap in the median, and up to 1.0.", "HSE06 with spin–orbit coupling isn't set up here for magnets.", "The remaining notes are on the crystal's structure and ground state.", "A partly filled 5f shell has several states in r²SCAN, and a calculation can end in one that is up to 0.1 eV per atom above the lowest, with another gap and another ranking of the magnetic orders.", "The ground state's moments on uranium are the spins alone, without the orbital moments that spin–orbit coupling brings. The real moments on uranium, and their order, may be quite different, or they may vanish.", "r²SCAN puts the filled 5f levels of uranium too high and the empty ones too low, so the real gap may be much wider than r²SCAN's.", "r²SCAN+rVV10 can choose the wrong magnetic order, or give one to a crystal that really has none."], "caution": "The crystal's structure or ground state is in some doubt; see the notes after the results.", "values": {"band_gap_eV": 1.94, "gap_type": "indirect, but nearly direct", "least_direct_gap_eV": 1.96, "band_gap_with_spin_orbit_eV": null}, "structure": {"cell": {"a": 18.968, "b": 4.144, "c": 8.751, "beta": 105.03}, "sites": [["K", "2a", 0, 0, 0], ["Tl", "2c", 0, 0, 0.5], ["Tl", "4i", 0.3444, 0, 0.1717], ["U", "4i", 0.3282, 0, 0.6711], ["S", "4i", 0.1798, 0, 0.1283], ["S", "4i", 0.1786, 0, 0.5515], ["S", "4i", 0.466, 0, 0.7333]], "relaxed_in": "r²SCAN+rVV10", "starting_structure": "a calculated one from the Alexandria database"}, "ground_state": {"method": "r²SCAN+rVV10", "program": "dft", "energy_above_hull_meV_per_atom": 40, "band_gap_eV": 0.33, "band_gap_with_spin_orbit_eV": 0.0, "magnetic_order": "antiferromagnetic", "kind_of_order_is_decided_in_this_method": false}, "notes_on_the_results": {"notes": ["The remaining notes are on the crystal's structure and ground state.", "The magnetic order is undecided, since the lowest states are too close to rank with confidence.", "In rougher runs, whose k-points may differ, another magnetic order lies only 1.9 meV per U above the one that is given, and has a gap in r²SCAN+rVV10 that is about 0.3 eV wider."]}, "run_times": {"this_property": ["HSE06 single point with band energies, 2 runs (24 atoms, 15 k-points, bands at 7 k-points, spin-polarised): 24 to 60 min each on 32 vCPUs (Intel Xeon).", "PBEsol+U single point, 2 runs (24 atoms, 6 k-points, spin-polarised): 97 s to 5.0 min each on 4 vCPUs (Intel Xeon).", "PBEsol+U search for the lowest filling of the orbitals (24 atoms, 6 k-points, spin-polarised, light settings): 15 min on 4 vCPUs (Intel Xeon).", "Together these used 46 vCPU-hours."]}}